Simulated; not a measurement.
{"formula": "MoNiSi", "space_group": "P2_1/m", "property": "orbital make-up of the electronic states", "method": {"name": "r²SCAN, with Löwdin's projections of the states", "program": "our DFT code", "known_error": "In our tests on 61 crystals, our DFT code and VASP agreed within 0.05 eV on a centre and 1 point on a share nine times in ten, but another choice of orbitals often changes a share by 10 to 60% of itself, and typically moves a centre by 0.1 eV, or by 0.3 for an early metal's d and 0.7 for a metal's p."}, "notes": ["Our DFT code projects the states on free atoms' orbitals, made orthogonal by Löwdin's method, and our own script averages over energy, so counts and shares are approximate.", "A shell's centre is the mean energy of the middle 80% of its filled states, over all its element's atoms, and its marks are the means around their 10% and 90% points. Its count includes its share of the bonds, so a formally empty shell has one too.", "Energies are from the Fermi level, and states are counted down to −12 eV, or −17 for Mo 4d and Si 3p. A shell may have gaps between its marks, so its centre is a mean and needn't be a level. Weight in a distant band can pull a mark far out, and the centre too.", "Densities of states are of both spins, and are converged to about 5%, except beside narrow peaks and in dips. Those at the Fermi level are averaged over about 0.1 eV, so beside a steep edge they take in its tail.", "The rest of the states lies in shells that aren't named, such as most elements' outer s, or in no orbital, as between the atoms. Most metals' empty p shells aren't projected on, so their neighbours' counts and shares take in part of that weight."], "structure": {"cell": {"a": 6.078, "b": 3.563, "c": 10.46, "beta": 90.54}, "sites": [["Mo", "2e", 0.0234, 0.25, 0.2095], ["Mo", "2e", 0.5268, 0.25, 0.1208], ["Mo", "2e", 0.6413, 0.25, 0.4209], ["Ni", "2e", 0.0099, 0.25, 0.5851], ["Ni", "2e", 0.1466, 0.25, 0.96], ["Ni", "2e", 0.6384, 0.25, 0.7021], ["Si", "2e", 0.2302, 0.25, 0.4116], ["Si", "2e", 0.2674, 0.25, 0.7481], ["Si", "2e", 0.7667, 0.25, 0.9158]], "relaxed_in": "r²SCAN", "starting_structure": "a calculated one from the Alexandria database"}, "values": {"filled_shells": {"Mo 4d": {"electrons_per_atom": 5.5, "centre_eV": -2.91, "lower_mark_eV": -6.5, "upper_mark_eV": -0.5}, "Ni 3d": {"electrons_per_atom": 8.8, "centre_eV": -2.66, "lower_mark_eV": -4.6, "upper_mark_eV": -1.0}, "Si 3p": {"electrons_per_atom": 2.9, "centre_eV": -4.52, "lower_mark_eV": -6.7, "upper_mark_eV": -2.0}}, "states_at_the_fermi_level_per_eV_per_atom": 0.73, "mean_states_per_eV_per_atom_in_ranges_from_the_fermi_level": {"−1.5 to 0 eV": 0.7, "−0.3 to 0 eV": 0.74, "0 to 0.3 eV": 0.78, "0 to 1.5 eV": 0.63}, "shares_at_the_fermi_level_percent": {"Mo 4d": 59, "Ni 3d": 30, "Si 3p": 5, "the rest": 5}, "states_at_the_fermi_level_per_eV_per_atom_of_its_element": {"Mo 4d": 1.3, "Ni 3d": 0.67, "Si 3p": 0.12}}, "ground_state": {"method": "r²SCAN", "program": "our DFT code", "energy_above_hull_meV_per_atom": 59, "magnetic_order": "none"}, "notes_on_the_results": {"notes": ["Within 1.5 eV of the Fermi level the density of states, per eV and atom and averaged over about 0.1 eV, is highest (1.13) at the lower end of that range. Within 1.5 eV of the Fermi level it is lowest (0.43) at +1.05 eV.", "The remaining notes are on the crystal's structure and ground state.", "The crystal lies 59 meV per atom above another structure of this formula, one from our own calculations in space group Cmcm."]}, "run_times": {"this_property": ["Our DFT code, r²SCAN single point with density of states (18 atoms, 240 k-points, 1,386-point k-mesh for the density of states): 1.8 min on 16 vCPUs (Intel Xeon)."]}}